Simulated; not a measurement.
{"formula": "La3BiO4Cl4", "space_group": "Amm2", "property": "refractive index and optical absorption", "method": {"name": "r²SCAN with spin–orbit coupling, by independent particles, with the shift that would give HSE06's gap without the coupling, and without excitons, local fields or phonons", "program": "dft", "known_error": "In our tests it missed 15 measured gaps of compounds of Tl, Pb or Bi by 0.4 eV on average, mostly too low, and eight refractive indices were 4% too high."}, "notes": ["Each transition is smeared by 0.1 eV, which limits how well an onset is placed.", "r²SCAN misplaces the f levels of La, so the transitions from or to them are unreliable.", "The remaining notes are on the crystal's structure and ground state.", "With spin–orbit coupling a gap in r²SCAN is usually too narrow, so it needn't be nearer the real one than the gap without."], "caution": "The crystal's structure or ground state is in some doubt; see the notes after the results.", "structure": {"cell": {"a": 4.069, "b": 8.121, "c": 14.176}, "sites": [["La", "2a", 0, 0, 0], ["La", "4e", 0.5, 0.247, 0.1807], ["Bi", "2a", 0, 0, 0.5146], ["O", "2b", 0.5, 0, 0.09], ["O", "2b", 0.5, 0, 0.5901], ["O", "4d", 0, 0.2411, 0.591], ["Cl", "2a", 0, 0, 0.2673], ["Cl", "2a", 0, 0, 0.7707], ["Cl", "4e", 0.5, 0.2394, 0.9048]], "relaxed_in": "r²SCAN", "starting_structure": "a calculated one, made by putting other elements into a structure from the Materials Project or the Crystallography Open Database and relaxing it with the learned potential PET-OMat"}, "values": {"refractive_index_at_long_wavelengths": 2.07, "electronic_permittivity": 4.28, "refractive_index_at_589_nm": 2.12, "refractive_index_at_589_nm_by_polarisation": {"along a": 2.15, "along b": 2.14, "along c": 2.07}, "birefringence_at_long_wavelengths": 0.068, "birefringence_at_589_nm": 0.075, "abbe_number": 29, "onset_of_direct_absorption_at_1_per_μm_eV": 4.57, "onset_above_band_gap_eV": 0.16, "onset_of_direct_absorption_at_10_per_μm_eV": 4.63, "direct_absorption_at_589_nm_per_μm": 0, "efficiency_of_an_ideal_solar_cell_0.5_μm_thick_by_direct_absorption_percent": 0.0}, "ground_state": {"method": "r²SCAN", "program": "dft", "energy_above_hull_meV_per_atom": 6, "magnetic_order": "none"}, "notes_on_the_results": {"notes": ["Every transition is moved up by 0.71 eV, which without the coupling would make the least direct gap 5.16 eV, as in HSE06. The coupling narrows r²SCAN's least direct gap by 0.59 eV, to 3.86 eV, which the shift makes 4.57 eV. It narrows r²SCAN's band gap by 0.63 eV, and the same change turns the 5.04 eV in HSE06 into 4.41 eV.", "All polarisations reach 1 per μm together, at 4.57 eV.", "Up to 12 eV, the mean ε₂, smoothed by 0.1 eV, has peaks of 6.0 at 7.9 eV and 5.9 at 9.3 eV.", "Without the coupling, by the same functional and shift, absorption would reach 1 per μm at 5.16 eV, which is 0.12 eV above its band gap of 5.04 eV; the spread between polarisations would be 0.16 eV; the index at 589 nm would be 2.10; the Abbe number would be 32.7; a film's efficiency would be 0.0%.", "The remaining notes are on the crystal's structure and ground state.", "The crystal lies 6 meV per atom above another structure of this formula, one from our own calculations in space group P-1.", "Without spin–orbit coupling, a wide gap in r²SCAN of an oxide of Bi is typically within about 10% of the measured edge of absorption."]}, "run_times": {"this_property": ["r²SCAN single point (12 atoms, 54 k-points): 7 s on 4 vCPUs (AMD EPYC).", "HSE06 single point with band energies (12 atoms, 32 k-points, bands at 4 k-points): 25 s on 16 vCPUs (AMD EPYC).", "r²SCAN+SOC single point with band energies (12 atoms, 54 k-points, with a search for the band edges over many further k-points): 17 s on 16 vCPUs (AMD EPYC).", "r²SCAN+SOC single point with independent-particle optics (12 atoms, 54 k-points, 3,456-point k-mesh for the optics, 264 bands): 13 min on 16 vCPUs (AMD EPYC).", "r²SCAN single point with independent-particle optics (12 atoms, 54 k-points, 3,456-point k-mesh for the optics, 132 bands): 2.1 min on 16 vCPUs (AMD EPYC).", "r²SCAN single point with independent-particle optics (12 atoms, 64 k-points, 132 bands, k·p interpolation between the k-points): 71 s on 4 vCPUs (AMD EPYC).", "Together these used 4.3 vCPU-hours."]}}